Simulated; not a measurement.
{"series": "adsorption of a growth species, as the crystal changes (reaction: InCl(g) → InCl*; face: (110); cover: none)", "what_changes": "the crystal", "about": "These values are gathered from the members' own records, and the series may have further members that aren't given here. A pair of members is compared in the methods that have both. The methods disagree on it if two put it in opposite orders, each by more than any stated margin, and it's otherwise too close to tell if one is within that margin. Signs are counted likewise. A percentage is null where the mean size is within the margin. Agreement between methods doesn't show that they're right.", "quantities": [{"quantity": "the adsorption energy, in eV", "methods_and_checks": ["Plane-wave PAW DFT on slabs in the DFT code, with no zero-point terms. A learned potential proposed the structures, r²SCAN+rVV10 converged them, and any other method is a single point on those. This sort of step hasn't been checked against measurements. Where 17 of our saddles' energies from the gas were set against experiments, mostly for small molecules on silicon and metals, r²SCAN+rVV10 was off by 0.38 eV on average (70% of their mean size), and too low in 16. On the same structures the error was 0.30 eV (55%) in rev-vdW-DF2, 0.28 eV (51%) in RPBE. RPBE has no dispersion term, so can put a state that dispersion binds, as it does a large adsorbed molecule, far too high. The methods' agreement is therefore also counted without it."], "members": [{"member": "GaAs", "r²SCAN+rVV10": -1.61, "HSE06-D3(BJ)": -1.73, "rev-vdW-DF2": -1.3, "RPBE": -0.51, "ωB97M-V": -1.42}, {"member": "GaSb", "r²SCAN+rVV10": -1.58, "HSE06-D3(BJ)": -1.73, "rev-vdW-DF2": -1.29, "RPBE": -0.56, "ωB97M-V": -1.39}, {"member": "InAs", "r²SCAN+rVV10": -1.58, "HSE06-D3(BJ)": -1.68, "rev-vdW-DF2": -1.26, "RPBE": -0.53, "ωB97M-V": -1.43}], "agreement": {"margin": 0.03, "all methods but RPBE": {"on_each_member's_sign": {"agree": 3, "disagree": 0}, "on_each_pair's_order": {"agree": 0, "disagree": 1, "too_close_to_tell": 2}}, "all methods": {"on_each_member's_sign": {"agree": 3, "disagree": 0}, "on_each_pair's_order": {"agree": 0, "disagree": 1, "too_close_to_tell": 2}}, "HSE06-D3(BJ) against r²SCAN+rVV10": {"on_each_member's_sign": {"agree": 3, "disagree": 0}, "on_each_pair's_order": {"agree": 0, "disagree": 0, "too_close_to_tell": 3}, "mean_difference": -0.123, "mean_absolute_difference_as_percent_of_the_mean_size": 7.8, "mean_absolute_difference_in_changes_between_members_as_percent_of_their_mean_size": null}, "rev-vdW-DF2 against r²SCAN+rVV10": {"on_each_member's_sign": {"agree": 3, "disagree": 0}, "on_each_pair's_order": {"agree": 0, "disagree": 0, "too_close_to_tell": 3}, "mean_difference": 0.307, "mean_absolute_difference_as_percent_of_the_mean_size": 19.3, "mean_absolute_difference_in_changes_between_members_as_percent_of_their_mean_size": null}, "ωB97M-V against r²SCAN+rVV10": {"on_each_member's_sign": {"agree": 3, "disagree": 0}, "on_each_pair's_order": {"agree": 0, "disagree": 0, "too_close_to_tell": 3}, "mean_difference": 0.177, "mean_absolute_difference_as_percent_of_the_mean_size": 11.1, "mean_absolute_difference_in_changes_between_members_as_percent_of_their_mean_size": null}, "RPBE against r²SCAN+rVV10": {"on_each_member's_sign": {"agree": 3, "disagree": 0}, "on_each_pair's_order": {"agree": 0, "disagree": 0, "too_close_to_tell": 3}, "mean_difference": 1.06, "mean_absolute_difference_as_percent_of_the_mean_size": 66.5, "mean_absolute_difference_in_changes_between_members_as_percent_of_their_mean_size": null}}}]}